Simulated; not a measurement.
{"formula": "KF", "space_group": "Fm-3m", "property": "the elastic constants, and the bulk, shear and Young's moduli", "method": {"name": "small strains, starting from the crystal as relaxed in SCAN", "program": "VASP 6.6.1", "run_in": "SCAN", "as_run": ["VASP strained the relaxed crystal, in SCAN."], "in_general": "The cell is strained slightly along each independent direction, its atoms are relaxed, and the elastic constants are read from the stresses, in the ground state's own method and magnetic order. The moduli are Hill's means for a dense polycrystal at 0 K. They say how a perfect crystal gives at first, and nothing of when it yields or breaks. Our DFT code, VASP or ABINIT gives the forces and stresses, and our own scripts fit the constants to them. Outside our DFT code they also relax the atoms, and they correct VASP's stress for its cutoff."}, "notes": ["VASP strained the relaxed crystal, in SCAN."], "values": {"bulk_modulus_in_GPa": 37, "shear_modulus_in_GPa": 18, "Young's_modulus_in_GPa": 47}, "structure": {"cell": {"a": 5.285}, "sites": [["K", "4a", 0, 0, 0], ["F", "4b", 0.5, 0.5, 0.5]], "relaxed_in": "SCAN", "starting_structure": "a measured one from the Crystallography Open Database"}, "notes_on_the_results": {"notes": ["Elastic constants in GPa (atoms relaxed under strains of about 1%): C₁₁ = 82.2, C₁₂ = 14.8, C₄₄ = 11.8.", "A polycrystal, by Hill's mean: bulk modulus 37.3 GPa, shear modulus 18.2 GPa, Young's modulus 47.1 GPa, Poisson's ratio 0.29."]}, "run_times": {"this_calculation": ["The learned potential PET-OMat, finite-difference Hessian to precondition DFT's relaxation, 2 runs (2 atoms): 1 s each on 4 vCPUs (AMD EPYC).", "VASP, SCAN relaxation in a fixed cell for the elastic constants, 2 runs (2 atoms, 8×8×8 k-mesh, 1 step): 25 to 28 s each on 4 vCPUs (AMD EPYC).", "Together these used 3.7 vCPU-minutes."]}}